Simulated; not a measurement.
{"film": "amorphous In–Zn oxide (In:Zn = 5:1)", "defect": "an oxygen vacancy", "series": "Oxygen vacancies in amorphous In–Zn oxide (In:Zn = 5:1), from site to site", "method": "Plane-wave PAW DFT in our DFT code, at the one k-point (¼, ¼, ¼) and at the film's own fixed lattice. r²SCAN found the structures, with the middle of a smooth cutoff at 330 eV in the searches and then at 540 eV. HSE06, DD-PBE0 and HISS are single points at those structures, at 510 eV. DD-PBE0 has 1/ε∞ = 0.244 of exact exchange, by the film's calculated ε∞, and HISS is a double range-separated hybrid. An even number of electrons was relaxed without spin, and then tested for a lower magnetic state in r²SCAN, but in the hybrids only at saddles with a narrow gap. \"HSE06, relaxed\" is no single point, but has each structure converged again in HSE06. At each charge DFT relaxed starting structures about the site, and for a full shell that stayed there a learned potential proposed more. The lowest form at the site was taken, which needn't be the lowest in the cell. Where hops were searched, it then settled, step by step, into any lower minimum that it reaches with its electrons kept, either over less than 0.2 eV or, if that minimum is no hop away, by a way no higher than its lowest hop. Values are for the settled form unless they say otherwise. A vacancy lies at that O site of the perfect film which is left over when all O are matched to those by the least movement, so it can move while trapped electrons stay on some of the same metals. An ionised one often settles at another site, and its main level then includes that move. Annealing, which wasn't done, would let an ionised one find lower sites and the glass close up further about it, and so raise its levels. A formation energy has the Fermi level at the conduction edge, counts O from ½O₂ and H from ½H₂ at rest, and has Kumagai and Oba's correction for a charge's images. A level (q/q′) is the Fermi level at which those charges tie. Levels are counted from the same method's conduction edge in the perfect cell, with its atoms at rest, so a negative one is in the gap and a positive one in the band. That edge is at Γ, from a 2×2×2 mesh. Electrons that spread over more than a quarter of the atoms are the band's, and give no value. Atoms' shares and charges, lengths and harmonic wavenumbers are r²SCAN's. A free energy adds the ideal gas and three modes for each atom that comes or goes, and no other change in the film's vibrations or edges. To see whether the glass itself had relaxed, each full shell's form was undone, with any missing O put back in the best of up to 25 holes. A form one hop away wasn't, and may include such a gain. It's the end of one of the lowest few hops, and others may end lower. In, Ga and Zn count as bonded to O within 2.65, 2.35 and 2.5 Å, and to H within 2.45, 2.2 and 2.25. A bond to O is broken or made if it passes that by 0.15 Å on both sides. Coordinates are in Å from the O, the vacant site, the H or the middle of two H.", "film's_making": "The film is modelled by 7 cubic, periodic and stoichiometric cells of 174 atoms, with no surface and no hydrogen of their own. A learned potential cooled each from a melt, at 30 K/ps from 1,900 to 700 K, at no pressure. Most compositions were cooled more slowly, but those like this one then tend to crystallise. 1 more of this film's cells was dropped for beginning to crystallise. r²SCAN relaxed the cells to zero pressure, though a cube keeps a shear stress of about 1 GPa, and aged them: it put a vacancy (neutral, and +2) or a proton at each O, or a hydride beside each metal atom, relaxed, undid that and relaxed again, and kept any form that was over 0.04 eV lower with no O–O or metal–metal bond. A wider search can still find lower ones. A sputtered or ALD film isn't made so, and its structure may differ.", "known_errors": "At 34 sites r²SCAN's search was repeated with twice the effort and another seed. Of their 60 forms, 49 kept their energy within 0.05 eV. Seven came out lower, by up to 0.4 eV (about 30% of r²SCAN's gap), and four higher, by up to 0.75. Forms in five compositions were relaxed again in cells eight times as large, in r²SCAN at the lower cutoff and with no new search. Some bare vacancies then gave their electrons to the band, and fell by 0.4 to 1.5 eV (30% of r²SCAN's gap or more), so the small cell can hold forms that a film wouldn't. They were all three neutral ones whose filled level lay within 0.3 eV of the conduction edge, three of 13 from there to 0.7, and seven of nine at +1 within 0.6, but none of 13 deeper forms. With electrons kept at the defect, 39 levels moved by 0.05 eV (root mean square; 4% of that gap), and 81 formation energies by 0.06, but 20 others, in which more than five atoms move over 0.5 Å, by 0.18 (15%). At the same structures, 16 r²SCAN levels differed in VASP by 0.04 eV, and 40 formation energies by 0.07 (root mean squares; 3 and 5% of the gap). From each method's conduction edge, 29 levels lay on average 0.57 eV higher in r²SCAN than in the RPA with G₀W₀'s edge, and 0.40 higher in HSE06 (19 and 14% of G₀W₀'s gap). DD-PBE0's and HISS's differed from the RPA's by 2 and 5% of it (root mean squares), though their gaps are 17% wider. Where the ionised vacancy barely stays at its site, how far it settles depends on the search. ", "lab_check": "We found no measured thermodynamic level or formation energy of this defect in an amorphous film, so those and their trends with composition are unchecked. In crystalline ZnO, each method makes the vacancy deep, with no stable +1 charge, as is observed. Its filled level's depth there was 32% (1.0 eV) less than its absorption peak's energy in HSE06, which misses our bar of 0.8 eV, and 9 to 11% less in DD-PBE0 and HISS. With no bar set, 53 neutral vacancies' filled levels in amorphous InGaZnO₄ were compared with the mean optical depths of states in two sorts of transistor, which were put down to vacancies only by comparison with DFT. On average HSE06's were 17 and 31% too shallow, DD-PBE0's 36 and 13% too deep, and HISS's within 15%. HSE06's gap of amorphous InGaZnO₄ is 21% under measured ones, and DD-PBE0's and HISS's are 8 to 9% over.", "cell": {"atoms": "In60 Zn12 O102", "side_Å": 13.25, "film's_density_g/cm³": 6.63}, "site": "cell 4, site 123 (In4), an O that was chosen at random, apart from its cell's others", "that_O_in_the_perfect_film": {"its_metals_(and_how_many_O_each_has)": "In at 2.08 Å (5 O), In at 2.13 Å (5 O), In at 2.17 Å (6 O), In at 2.27 Å (5 O)", "Bader_charge_e": -1.29, "electron's_potential_energy_over_the_mean_at_O_eV": -0.26, "atoms_within_3.5_Å_xyz": "O 0.00 0.00 0.00; In 1.58 -0.58 1.23; In -0.64 1.94 0.60; In -0.91 -0.49 -1.90; In -1.61 -1.12 1.14; O -1.86 1.49 -1.11; O -1.33 0.74 2.29; O 0.39 -2.19 1.77; O -2.42 -1.43 -0.75; O 2.83 -0.99 -0.40; O 1.80 1.18 2.33; O 0.21 -2.24 -2.35; O 0.14 0.86 -3.22; O 0.52 3.24 -0.87"}, "cell's_gap_eV": {"r²SCAN": 0.75, "HSE06": 1.75, "DD-PBE0": 2.38, "HISS": 2.64, "HSE06, relaxed": 1.83}, "calculated_static_permittivity_in_the_correction": 15.4, "charges": [{"charge": "+2", "starting_structures": "27, of which 11 went to another place or bonding", "has_settled_at_another_O_site": {"its_metals_(and_how_many_O_each_has)": "Zn at 1.93 Å (4 O), In at 2.12 Å (5 O), In at 2.13 Å (6 O), In at 2.30 Å (6 O)", "Bader_charge_e": -1.29, "electron's_potential_energy_over_the_mean_at_O_eV": 0.11}, "from_the_chosen_site_Å": 5.21, "film's_change": {"furthest_move": "O by 2.47 Å", "move_over_0.5_Å": "20 O, 3 Zn and 10 In", "bonds_broken": "19 In–O and 2 Zn–O", "bonds_made": "16 In–O and 5 Zn–O"}, "atoms_within_3.5_Å_xyz": "Zn 0.26 1.07 0.74; O 0.52 -1.01 -1.08; O -1.33 0.10 1.09; In -1.50 -1.46 -0.84; O 2.19 0.52 0.52; In 1.66 -1.65 0.60; In -0.26 2.13 -1.88; O 0.69 2.87 -0.13; O 0.92 -1.10 2.67; Zn -2.91 1.17 0.54; O 0.72 1.93 2.51; O 1.58 1.26 -2.60; O -2.22 2.38 -0.96; In -1.14 -0.44 3.16; O -1.23 0.67 -3.09; O -3.26 -0.36 -0.95; In 1.17 -0.82 -3.14", "formation_energy_eV": {"r²SCAN": 1.11, "HSE06": 0.8, "DD-PBE0": 1.38, "HISS": 1.62, "HSE06, relaxed": 0.93}, "of_which_the_images'_correction_in_r²SCAN_eV": 0.25, "formation_energy_at_the_chosen_site,_before_it_settles_eV": {"r²SCAN": 2.44, "HSE06": 2.54, "DD-PBE0": 3.11, "HISS": 3.68, "HSE06, relaxed": 2.62}}, {"charge": "+1", "starting_structures": "3, of which 3 gave electrons to the conduction band", "no_form": "r²SCAN found none here, and the hybrids weren't tried."}, {"charge": "0", "starting_structures": "33, of which 9 gave electrons to the conduction band", "trapped_electrons": {"of_the_highest_filled_level": "In with 4 O has 15% (and gains 0.50 e), In with 4 O has 13% (and gains 0.45 e)", "closest_of_those_metals": "In–In at 2.90 Å, against 3.42 in the perfect film"}, "film's_change": {"furthest_move": "In by 0.35 Å"}, "atoms_within_3.5_Å_xyz": "In 1.45 -0.41 1.16; In -0.29 1.83 0.58; In -0.95 -0.52 -2.00; O -1.68 1.38 -1.04; In -1.82 -1.10 1.19; O 0.28 -2.07 1.66; O -1.31 0.71 2.25; O -2.36 -1.44 -0.75; O 2.73 -0.95 -0.42; O 0.21 -2.22 -2.37; O 1.77 1.20 2.49; O 0.19 0.83 -3.21; O 0.64 3.27 -0.92", "trapped_electrons'_Kohn–Sham_level_eV": {"r²SCAN": -0.12, "HSE06": -0.52, "DD-PBE0": -1.1, "HISS": -0.9, "HSE06, relaxed": -0.71}, "formation_energy_eV": {"r²SCAN": 3.52, "HSE06": 3.36, "DD-PBE0": 3.38, "HISS": 3.97, "HSE06, relaxed": 3.35}}], "level_(+2/0)_from_the_conduction_edge_eV": {"r²SCAN": 1.2, "HSE06": 1.28, "DD-PBE0": 1.0, "HISS": 1.18, "HSE06, relaxed": 1.21}, "stable_charge_at_the_conduction_edge,_before_any_hop": {"r²SCAN": "+2", "HSE06": "+2", "DD-PBE0": "+2", "HISS": "+2", "HSE06, relaxed": "+2"}, "those_methods_agree_on_it": true, "levels_with_every_charge_at_the_chosen_site_eV": {"(+2/0)": {"r²SCAN": 0.54, "HSE06": 0.41, "DD-PBE0": 0.13, "HISS": 0.15, "HSE06, relaxed": 0.37}}, "repeats": [{"method": "r²SCAN in VASP 6.6.1, with its usual PAW potentials (In_d, Ga_d, Zn, O and H), at 600 eV and at the same k-point and structures. Where a filled level lies within 0.5 eV of the conduction edge, the lower of a singlet and a triplet is taken. A charged cell's PBEsol start warns of BRMIX, as it begins from neutral atoms. The gases, the alignment, the gap and the edge are VASP's own, the last two from a run at Γ alone.", "cell's_gap_eV": 0.72, "formation_energy_by_charge_eV": {"+2": 1.25, "0": 3.52}, "level_(+2/0)_from_the_conduction_edge_eV": 1.13}], "notes": ["At charge +2, the film doesn't go back once the defect is undone, but in r²SCAN stays 0.07 eV over where it began.", "At charge 0, in r²SCAN, the highest filled level lies over the conduction edge or within 0.3 eV of it, so in a larger cell the band may take its electrons.", "At charge 0, r²SCAN's search found a way under 0.2 eV high on which it gives electrons to the conduction band."], "note_on_the_runs": "A run of rough relaxations has up to four, with the time of all and the steps of the longest.", "run_times": ["rough r²SCAN relaxations of a search, in our DFT code, 24 runs (173 to 174 atoms): 49 to 711 s each on 8 vCPUs (AMD EPYC, Intel Xeon).", "relaxations with a learned potential, and not DFT, 2 runs (173 atoms): 6 to 11 s each on one shared H100.", "rough r²SCAN relaxations of a search, in our DFT code, 10 runs (173 to 174 atoms): 165 to 1,776 s each on 4 vCPUs (AMD EPYC, Intel Xeon).", "r²SCAN relaxation and single point, in our DFT code, 4 runs (173 to 174 atoms): 161 to 267 s each on 8 vCPUs (AMD EPYC).", "single points in HSE06, DD-PBE0, HISS, with the search for lower states, in our DFT code, 2 runs (173 atoms): 40 to 45 s each on one H100.", "HSE06 relaxation and single point, in our DFT code, 3 runs (173 atoms): 21 to 24 s each on one H100.", "single points in HSE06, DD-PBE0, HISS, with the search for lower states, in our DFT code (173 atoms): 979 s on 16 vCPUs (AMD EPYC).", "the molecule O₂ in each method, in our DFT code (2 atoms): 76 s on one H200.", "r²SCAN force constants by finite differences, in our DFT code (174 atoms): 220 s on 8 vCPUs (AMD EPYC).", "rough r²SCAN relaxations of a search, in our DFT code (174 atoms): 12 s on one H200.", "r²SCAN relaxation and single point, in our DFT code (174 atoms): 16 s on one H200.", "single points in HSE06, DD-PBE0, HISS, with the search for lower states, in our DFT code (174 atoms): 54 s on one H200.", "HSE06 relaxation and single point, in our DFT code (174 atoms): 27 s on one H200.", "single points in r²SCAN, HSE06, DD-PBE0, HISS, with the search for lower states, in our DFT code (174 atoms): 130 s on one H200.", "single points in HSE06, with the search for lower states, in our DFT code (174 atoms): 44 s on one H200."]}